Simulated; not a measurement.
{"formula": "Fe6Ge5", "space_group": "C2/m", "property": "surface energy and work function", "of": {"face": "(1 1 0)", "terminations": ["2 Ge, with Fe at 0.49 Å beneath it as cut", "FeGe, with Ge at 0.60 Å beneath it as cut"]}, "method": {"name": "r²SCAN on a slab", "program": "dft", "known_error": "In our r²SCAN tests on four faces of Fe and Ni, work functions were 0.25 to 1.0 eV too low, and Fe's mean surface energy matched measurement; other magnets' are untested."}, "notes": ["The slab was started in the crystal's magnetic order, and no other was tried at the face.", "The surface stress is rough: in our test on one face of a metal, it went from 0.8 to 1.9 N/m with the mesh and the thickness.", "The moments are sizes, for each element's outermost atoms, however deep those lie. Each is within a sphere whose radius is about 0.4 of its atom's shortest bond, so a change in that bond at the face changes the value by that alone.", "The cut breaks 31.4 Fe–Ge (2.41 to 2.67 Å) and 14.6 Fe–Fe (2.46 to 2.91 Å) bonds per nm², for the two new faces together.", "The slab's two sides differ, so its energy and stress are their means, and any pair of numbers is in the order of the terminations.", "The slab is bare and stoichiometric. A learned potential (PET-OMat) chose its cut and starting positions, from which r²SCAN relaxed it, with its middle held. A reconstruction may have been missed, and no other thickness was tried.", "The remaining notes are on the crystal's structure and ground state.", "r²SCAN puts the magnetic metals Cr, Fe and Co too low in energy beside many of their compounds, so one that has been made can seem unstable, most of all where that element is among its competing phases.", "r²SCAN can give a metal moments that are too large, or that the real one lacks, and can choose the wrong order."], "caution": "Some of these results are doubtful; see the notes after them.", "structure": {"cell": {"a": 9.848, "b": 7.941, "c": 7.772, "beta": 107.58}, "sites": [["Fe", "4e", 0.25, 0.25, 0], ["Fe", "4g", 0, 0.2514, 0], ["Fe", "4i", 0.0634, 0, 0.7728], ["Fe", "4i", 0.387, 0, 0.52], ["Fe", "8j", 0.1988, 0.247, 0.3231], ["Ge", "4i", 0.1386, 0, 0.5018], ["Ge", "4i", 0.151, 0, 0.1108], ["Ge", "4i", 0.346, 0, 0.8849], ["Ge", "8j", 0.0603, 0.3024, 0.7123]], "relaxed_in": "r²SCAN", "starting_structure": "a calculated one from the Materials Project", "slab": {"atoms": 44, "thickness_A": 12.1, "surface_cell": {"a": 6.33, "b": 7.77, "gamma": 103.6}}}, "values": {"mean_surface_energy_J_per_m2": 1.42, "work_function_eV": [4.62, 4.46], "mean_tensile_surface_stress_averaged_over_directions_N_per_m": 2.1, "outer_atoms_move_out_from_slab_middle_A": [{"Ge": {"least": -0.05, "greatest": 0.32}}, {"Fe": -0.1, "Ge": 0.03}], "moment_within_spheres_of_topmost_atoms_μB": [{"Fe": 2.71}, {"Fe": 2.79}], "their_moment_within_spheres_in_the_crystal_μB": [{"Fe": 1.87}, {"Fe": 2.33}]}, "ground_state": {"method": "r²SCAN", "program": "dft", "energy_above_hull_meV_per_atom": 103, "magnetic_order": "ferromagnetic"}, "notes_on_the_results": {"notes": ["Relaxing moves Ge atoms by up to 1.2 Å, so the values are of a face that has rearranged, and may no longer end as it was cut.", "Another cut of this face gives 1.41 J/m², as the mean of its two sides."]}, "run_times": {"this_property": ["The learned potential PET-OMat, first guess at the structure, which DFT may not use (22 atoms): 7 s on 4 vCPUs (Intel Xeon).", "The learned potential PET-OMat, screening and relaxations of candidate slabs, 4 runs (at most 96 atoms): from 45 s (1 face) to 5.2 min (12 faces) on 16 vCPUs, summing to 10 min.", "r²SCAN relaxation in a fixed cell, 5 runs (spin-polarised, cell with vacuum): from 4.7 min (44 atoms, 36 k-points, 7 steps) to 35 min (88 atoms, 18 k-points, 16 steps) on 16 vCPUs (AMD EPYC), summing to 71 min.", "r²SCAN relaxation in a fixed cell (88 atoms, 20 k-points, spin-polarised, cell with vacuum, 8 steps): 12 min on 32 vCPUs (AMD EPYC).", "r²SCAN single point, 9 runs (spin-polarised): from 1.7 min (22 atoms, 9×9×9 k-mesh) to 9.3 min (44 atoms, 385 k-points) on 16 vCPUs, summing to 51 min.", "r²SCAN single point, 2 runs (88 atoms, spin-polarised, cell with vacuum): 9.1 min (45 k-points) and 9.5 min (35 k-points) on 32 vCPUs (AMD EPYC).", "Together these used 52 vCPU-hours.", "These runs were for 6 cuts of its faces together."]}}